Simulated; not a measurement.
{"formula": "Sr4CaFe5O15", "space_group": "P4/m", "property": "relaxed structure and formation energy", "method": {"name": "r²SCAN+U (U = 2.5 eV on Fe)", "program": "dft", "known_error": "On oxides and halides with a U in our tests, it missed measured formation enthalpies by 0.03 eV per atom and volumes by 1% on average. Its competing phases and elements may have used one too. Put on one zero, their energies agreed within 0.13 meV per atom in nine of ten, but about one magnetic run in fifty ended in another state."}, "notes": ["A learned potential took the relaxation's first steps, and DFT finished it. No distortion of lower symmetry was looked for, except any that an order of spins or orbitals brings, so the crystal may be unstable against one.", "The hull is built from a list of measured and predicted phases of these elements, in the same method. Most of those were relaxed by a learned potential and then loosely by DFT, which in a few left the potential's cell as it was.", "The energies of the metals with a U, and of O₂, F₂ and Cl₂, each have a shift that is fitted to measured formation enthalpies.", "The states at the Fermi level are averaged over about 0.1 eV.", "A label such as Fe1 counts that element's sites, in the structure's order.", "The formation energy is relative to fcc Sr (ferromagnetic in r²SCAN, unlike the real metal; the moments lower that metal by about 8 meV per Sr atom), fcc Ca, Fe's fitted energy and O₂'s fitted energy.", "Our list of phases has no other structure of this formula, so none was compared.", "The relaxed crystal is itself among the listed phases, one from the Materials Project.", "r²SCAN+U can choose the wrong magnetic order, or give one to a crystal that really has none."], "caution": "Some of these results are doubtful; see the notes after them.", "structure": {"cell": {"a": 8.58, "c": 3.834}, "sites": [["Sr", "4j", 0.1993, 0.3996, 0], ["Ca", "1a", 0, 0, 0], ["Fe", "1d", 0.5, 0.5, 0.5], ["Fe", "4k", 0.0995, 0.702, 0.5], ["O", "1c", 0.5, 0.5, 0], ["O", "2f", 0, 0.5, 0.5], ["O", "4j", 0.0983, 0.7051, 0], ["O", "4k", 0.0976, 0.1962, 0.5], ["O", "4k", 0.2997, 0.6025, 0.5]], "relaxed_in": "r²SCAN+U (U = 2.5 eV on Fe)", "before_relaxation": {"source": "a calculated one from the Materials Project", "space_group": "P4/m", "cell": {"a": 8.736, "c": 3.894}, "sites": [["Sr", "4j", 0.1989, 0.3993, 0], ["Ca", "1a", 0, 0, 0], ["Fe", "1d", 0.5, 0.5, 0.5], ["Fe", "4k", 0.0999, 0.7018, 0.5], ["O", "1c", 0.5, 0.5, 0], ["O", "2f", 0, 0.5, 0.5], ["O", "4j", 0.097, 0.707, 0], ["O", "4k", 0.0954, 0.1966, 0.5], ["O", "4k", 0.2975, 0.6045, 0.5]]}}, "values": {"formation_energy_eV_per_atom": -2.226, "energy_above_hull_meV_per_atom": 10, "band_gap_eV": 0.0, "states_at_fermi_level_per_eV_per_atom": 0.1, "unenhanced_sommerfeld_coefficient_mJ_per_K2_per_mol_of_atoms": 0.23, "density_g_per_cm3": 5.35, "volume_Å3_per_atom": 11.29, "magnetic_order": "ferromagnetic", "kind_of_order_is_decided_in_this_method": true, "net_moment_μB_per_formula_unit": 20.0, "dimensions_of_bonding": 3, "is_polar": false, "nearest_neighbours_Å": {"Fe–O": 1.9, "Ca–O": 2.67, "Sr–O": 2.7}, "neighbours": {"Sr": "12 O at 2.70 to 2.76 Å [SrO₁₂ cuboctahedron]", "Ca": "12 O (4 at 2.67 and 8 at 2.69 Å) [CaO₁₂ cuboctahedron]", "Fe1 and Fe2": "6 O at 1.90 to 1.93 Å [FeO₆ octahedron]", "O1, O2 and O5": "2 Fe at 1.92 to 1.93 Å (179 to 180° apart) and 4 Sr at 2.70 to 2.73 Å", "O3": "2 Fe at 1.92 Å (178° apart), 1 Ca at 2.67 Å and 3 Sr (2 at 2.71 and 1 at 2.76 Å)", "O4": "2 Fe at 1.90 and 1.91 Å (178° apart), 2 Ca at 2.69 Å and 2 Sr at 2.74 Å"}, "shortest_distances_of_other_pairs_Å": {"Ca–Fe": 3.31, "Sr–Fe": 3.32, "Fe–Fe": 3.81, "Sr–Sr": 3.83, "Sr–Ca": 3.83, "Ca–Ca": 3.83}, "lowest_mixture_of_other_formulas": [{"formula": "SrFeO3", "space_group": "Pm-3m", "share_of_atoms": 0.8, "formation_energy_eV_per_atom": -2.236, "structure_is_from": "the Materials Project"}, {"formula": "CaFeO3", "space_group": "Pnma", "share_of_atoms": 0.2, "formation_energy_eV_per_atom": -2.231, "structure_is_from": "the Materials Project"}], "energy_above_that_mixture_meV_per_atom": 10}, "notes_on_the_results": {"notes": ["Through its 12 O, Sr shares faces with 5 Sr, 1 Ca and 8 Fe, and corners with 9 Sr and 3 Ca. Through its 12 O, Ca shares faces with 4 Sr, 2 Ca and 8 Fe, and corners with 12 Sr. Through its 6 O, Fe1 shares faces with 8 Sr, and corners with 6 Fe (Fe–O–Fe 179 to 180°). Through its 6 O, Fe2 shares faces with 6 Sr and 2 Ca, and corners with 6 Fe (Fe–O–Fe 178 to 180°).", "The Fe ions lie on a symmetry axis and, by a rough count from the net moment, may have their d level partly filled, and no run started from a Jahn–Teller distortion that alternates from ion to ion. So r²SCAN+U could have missed a gap that needs such a distortion, or an order of the orbitals or charges.", "Occupations of the d shells' natural orbitals, out of 1 for each spin, with U = 2.5 eV on Fe: Fe1, majority 1.00 × 3, 0.88, 0.87 and minority 0.29, 0.28, 0.17 × 2, 0.16; Fe2, majority 1.00 × 3, 0.87, 0.86 and minority 0.29 × 2, 0.17 × 3.", "The electrons with a U may settle in several states, and this is the lowest that a search found in this cell.", "The crystal comes out as a metal with its U, which suits insulators: a U favours moments, and an order of charges or orbitals that would open a gap can be missed."]}, "run_times": {"relaxation_and_ground_state": ["The learned potential PET-OMat, first guess at the structure, which DFT may not use (25 atoms): 7 s on 4 vCPUs (AMD EPYC).", "r²SCAN+U single point, 13 runs (25 atoms, spin-polarised): from 13 s (24 k-points, light settings) to 56 s (32 k-points) on 4 vCPUs (AMD EPYC), summing to 5.7 min.", "r²SCAN+U single point, 20 runs (spin-polarised): from 11 s (25 atoms, 96 k-points, light settings) to 4.1 min (100 atoms, 96 k-points) on 16 vCPUs (AMD EPYC), summing to 13 min.", "r²SCAN+U search for the lowest filling of the orbitals, 2 runs (25 atoms, 8 k-points, spin-polarised, light settings): 13 to 27 s each on 4 vCPUs (AMD EPYC).", "r²SCAN+U relaxation, 6 runs (spin-polarised): from 24 s (25 atoms, 126 k-points, 4 steps) to 4.5 min (100 atoms, 96 k-points, 4 steps) on 16 vCPUs (AMD EPYC), summing to 12 min.", "r²SCAN+U single point (25 atoms, 90 k-points, light settings): 41 s on 4 vCPUs (AMD EPYC).", "r²SCAN+U single point with band energies, 4 runs (25 atoms, 288 k-points, spin-polarised): from 27 s (bands at 10 k-points) to 59 s (bands at 122 k-points) on 16 vCPUs (AMD EPYC), summing to 2.7 min.", "Together these used 7.8 vCPU-hours."]}}